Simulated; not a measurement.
{"formula": "C12H13N3O4", "space_group": "Cc", "property": "band gap", "method": {"name": "HSE06, without phonons or spin–orbit coupling, but for the values that name the coupling", "program": "dft", "known_error": ""}, "notes": ["HSE06's band edges were sought on its k-mesh, at points where the ground state's bands lie at or near their edges, and where its own levels pointed to a narrower gap. So a place that symmetry doesn't fix is usually taken from those bands, and is only rough.", "Coordinates of k are in the reciprocal axes of the conventional cell."], "structure": {"cell": {"a": 13.028, "b": 12.951, "c": 9.257, "beta": 130.78}, "sites": [["C", "4a", 0, 0.0226, 0], ["C", "4a", -0.0001, 0.3105, 0.0385], ["C", "4a", 0.1182, 0.386, 0.7632], ["C", "4a", 0.1519, 0.4815, 0.8531], ["C", "4a", 0.2091, 0.3336, 0.7586], ["C", "4a", 0.276, 0.4736, 0.432], ["C", "4a", 0.3027, 0.2072, 0.1503], ["C", "4a", 0.3355, 0.377, 0.845], ["C", "4a", 0.3675, 0.4759, 0.9264], ["C", "4a", 0.3599, 0.2961, 0.2538], ["C", "4a", 0.4394, 0.1044, 0.4258], ["C", "4a", 0.4616, 0.2895, 0.4553], ["H", "4a", 0.0062, 0.018, 0.8875], ["H", "4a", 0.0204, 0.3511, 0.6952], ["H", "4a", 0.0777, 0.319, 0.1913], ["H", "4a", 0.0852, 0.023, 0.6187], ["H", "4a", 0.0914, 0.1399, 0.2104], ["H", "4a", 0.082, 0.4777, 0.3589], ["H", "4a", 0.1822, 0.2595, 0.6877], ["H", "4a", 0.2245, 0.2076, -0.0034], ["H", "4a", 0.3019, 0.3982, 0.4987], ["H", "4a", 0.3004, 0.0488, 0.1489], ["H", "4a", 0.3244, 0.3695, 0.1801], ["H", "4a", 0.4011, 0.2581, 0.8022], ["H", "4a", 0.4657, 0.0265, 0.4811], ["O", "4a", 0.2266, 0.2094, 0.4623], ["O", "4a", 0.2271, 0.0422, 0.4675], ["O", "4a", 0.3553, 0.1282, 0.7337], ["O", "4a", 0.4316, 0.3285, 0.8544], ["N", "4a", 0.0223, 0.1276, 0.0672], ["N", "4a", 0.2691, 0.1275, 0.5541], ["N", "4a", 0.3418, 0.1137, 0.2346]], "relaxed_in": "r²SCAN+rVV10", "starting_structure": "a measured one from the Crystallography Open Database"}, "values": {"band_gap_eV": 4.0, "gap_type": "indirect, but nearly direct", "valence_top_at": "near k = (0.34, 0, 0.02)", "conduction_bottom_at": "near k = (0.12, 0, −0.49)", "least_direct_gap_eV": 4.03, "least_direct_gap_at": "Γ", "band_gap_with_spin_orbit_eV": 4.0}, "ground_state": {"method": "r²SCAN+rVV10", "program": "dft", "energy_above_hull_meV_per_atom": 303, "band_gap_eV": 3.15, "magnetic_order": "none"}, "notes_on_the_results": {"notes": ["Spin–orbit coupling doesn't change the gap in r²SCAN on this structure, and so is taken not to change HSE06's.", "The remaining notes are on the crystal's structure and ground state.", "Its volume ends 7% smaller and its cell's c ends 8% shorter than in the measured structure from which it began. The calculation leaves out thermal and zero-point expansion."]}, "run_times": {"this_property": ["HSE06 single point with band energies (64 atoms, 2×2×2 k-mesh, bands at 2 k-points): 15 s on 16 vCPUs (AMD EPYC).", "r²SCAN single point, 2 runs (64 atoms): 6 s (16 k-points) and 31 s (4×4×4 k-mesh) on 16 vCPUs.", "r²SCAN single point with band energies, 3 runs (64 atoms, 16 k-points): from 41 s (bands at 58 k-points) to 59 s (bands at 67 k-points) on 16 vCPUs (Intel Xeon), summing to 2.4 min.", "r²SCAN+SOC single point with band energies (64 atoms, 16 k-points, with a search for the band edges over many further k-points): 65 s on 16 vCPUs (AMD EPYC).", "Together these used 70 vCPU-minutes.", "Of these, the runs added for a study of the band edges with spin–orbit coupling (methods run: r²SCAN, r²SCAN+SOC) used 66 vCPU-minutes.", "A calculation may also rest on runs that weren't added for it."]}}